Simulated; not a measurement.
{"formula": "LiSbS2", "space_group": "R-3", "property": "band gap under pressure", "method": {"name": "r²SCAN, from cells of slightly less and more volume with the shape and atoms relaxed, at 0 K", "program": "dft", "known_error": "In our tests of r²SCAN on nine mostly stiff crystals without moments, the gap's dE/d ln V was on average 1.0 eV from the measured one and its dE/dP 7 meV per GPa, though a soft crystal's error per GPa can be many times that."}, "notes": ["The slopes leave out spin–orbit coupling, which can change them.", "The remaining notes are on the crystal's structure and ground state.", "A real form can lie above another if it is made at high pressure or temperature. DFT can also misrank two forms, as r²SCAN puts rutile above anatase, and hcp Co above bcc.", "The gap in r²SCAN is typically 20 to 30% too narrow, by our tests."], "caution": "The crystal's structure or ground state is in some doubt; see the notes after the results.", "structure": {"cell": {"a": 14.029, "c": 9.398}, "sites": [["Li", "18f", 0.0124, 0.4222, 0.1747], ["Sb", "18f", 0.0515, 0.8788, 0.8169], ["S", "18f", 0.0054, 0.5796, 0.338], ["S", "18f", 0.0477, 0.8714, 0.3168]], "relaxed_in": "r²SCAN", "starting_structure": "a calculated one from the Materials Project"}, "values": {"gap_slope_with_pressure_meV_per_GPa": -126, "gap_slope_with_log_volume_eV": 2.8, "least_direct_gap_slope_with_log_volume_eV": 1.89, "hydrostatic_bulk_modulus_GPa": 22.2}, "ground_state": {"method": "r²SCAN", "program": "dft", "energy_above_hull_meV_per_atom": 16, "band_gap_eV": 1.56, "band_gap_with_spin_orbit_eV": 1.55, "magnetic_order": "none"}, "notes_on_the_results": {"notes": ["With 2% less and more volume (steps of 0.02 in ln V), and the shape and atoms relaxed, the pressure changes by +0.47 and −0.41 GPa, which is a bulk modulus of 22.2 GPa. Each 1% of volume changes a by 0.27% and c by 0.45%.", "The r²SCAN gap changes by −56 meV when squeezed and by +56 meV when stretched, so dE/d ln V is 2.80 eV and dE/dP is −126.1 meV per GPa.", "The least direct gap changes by −37 meV when squeezed and by +38 meV when stretched, so its dE/d ln V is 1.89 eV and its dE/dP is −85.2 meV per GPa.", "The remaining notes are on the crystal's structure and ground state.", "The crystal lies 16 meV per atom above another structure of this formula, one from our own calculations in space group Pnma."]}, "run_times": {"this_property": ["r²SCAN relaxation in a fixed cell, 5 runs (24 atoms, 100 k-points): from 11 s (1 step) to 34 s (6 steps) on 16 vCPUs (AMD EPYC), summing to 1.9 min.", "r²SCAN single point with band energies, 3 runs (24 atoms, 3×3×3 k-mesh): from 7 s (bands at 14 k-points) to 10 s (bands at 32 k-points) on 16 vCPUs, summing to 24 s.", "Together these used 38 vCPU-minutes."]}}